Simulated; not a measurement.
{"formula": "SeS", "space_group": "Fddd", "property": "dielectric response", "method": {"name": "r²SCAN perturbation theory for the field, and r²SCAN+rVV10 finite displacements for the vibrations, at 0 K", "program": "dft", "known_error": "In our tests against measurements, in r²SCAN, electronic permittivities of main-group and closed-shell compounds were typically 4% too high (65 crystals)."}, "notes": ["In our tests on crystals that have gaps under 1.5 eV and no Pb or Bi, the electronic permittivity was up to 40% off.", "The indices and the reflectance, at normal incidence, hold well below the gap and above the vibrations, and the polarisability is by Clausius and Mossotti's relation. A single permittivity is a mean over directions, and the single index and the reflectance follow from the mean electronic permittivity. The principal indices are listed lowest first, and the birefringence is their spread.", "Tensors have x along a and y in the plane of a and b, and a Born tensor is that of the atom at its site's listed position, with a row for each direction of the field.", "The listed frequencies are harmonic, at Γ and transverse, with each degenerate set given once, and a negative one is imaginary. Stability away from Γ wasn't calculated.", "The remaining notes are on the crystal's structure and ground state.", "The gap in r²SCAN+rVV10 is typically 20 to 30% too narrow, by our tests."], "caution": "Some of these results are doubtful; see the notes after them.", "values": {"static_permittivity": null, "electronic_permittivity": 4.23, "ionic_permittivity": null, "refractive_index": 2.06, "principal_refractive_indices": [1.856, 1.909, 2.367], "birefringence": 0.512, "reflectance_below_the_gap": 0.12, "electronic_polarisability_Å3_per_formula_unit": 8.78, "static_permittivity_tensor": null, "electronic_permittivity_tensor": [[5.61, 0, 0], [0, 3.44, 0], [0, 0, 3.65]], "born_charges_e": [{"site": "Se", "mean": 0.15, "tensor": [[0.04, -0.02, 0], [-0.25, 0.21, 0], [0, 0, 0.19]]}, {"site": "S", "mean": -0.15, "tensor": [[-0.04, 0, 0], [0, -0.21, 0], [-0.27, 0, -0.19]]}], "infrared_active_frequencies_cm-1": [-53, 25, 128, 186, 306, 350, 394], "permittivity_that_each_adds": null, "other_optical_frequencies_cm-1": [-23, -2, 22, 26, 55, 123, 183, 186, 192, 306, 353, 359, 360, 395], "highest_polar_longitudinal_frequency_cm-1": 394}, "structure": {"origin_choice": 2, "cell": {"a": 5.032, "b": 11.801, "c": 19.114}, "sites": [["Se", "16g", 0.125, 0.125, 0.3066], ["S", "16f", 0.125, 0.2699, 0.125]], "relaxed_in": "r²SCAN+rVV10", "starting_structure": "a calculated one from the Alexandria database"}, "ground_state": {"method": "r²SCAN+rVV10", "program": "dft", "energy_above_hull_meV_per_atom": 134, "magnetic_order": "none"}, "notes_on_the_results": {"notes": ["The least direct gap is only 1.43 eV in r²SCAN+rVV10, whose gaps are usually too narrow, so the electronic permittivity and the figures that grow with it may be too large. In our tests r²SCAN's ε∞ was 7% above measurement in GaAs, but 29% in Cu₂O, whose band edge has d states.", "The static permittivity is too unsure to count as a result. A vibration at Γ is imaginary, at 53i cm⁻¹, so in r²SCAN+rVV10 the crystal would distort, unless zero-point motion or heat holds it. The ions' response holds only at a minimum. Moving the atoms along the vibration at 53i cm⁻¹ would lower the space group to Fdd2. From the electrons and the real vibrations alone, the static permittivity would be 5.62 along a, 3.46 along b and 3.72 along c, with a mean of 4.27.", "The lowest optical vibration's kinetic energy is 60% S and 40% Se, and the highest one's 82% S and 18% Se.", "The structure's symmetry forbids piezoelectricity.", "The remaining notes are on the crystal's structure and ground state.", "Another structure of this formula, one built by analogy with a form of TeSe, in space group P1, lies 92 meV per atom below the crystal."]}, "run_times": {"this_property": ["r²SCAN+rVV10 finite-difference Γ-point phonons with their ground state (8 atoms, 80 k-points): 34 s on 16 vCPUs (Intel Xeon).", "r²SCAN DFPT permittivity and Born charges with their ground state (8 atoms, 80 k-points, further k-points of its own for the field's response): 18 s on 16 vCPUs (Intel Xeon).", "Together these used 14 vCPU-minutes."]}}